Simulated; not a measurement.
{"formula": "MnNi3Pt12", "space_group": "P4/mmm", "property": "relaxed structure and formation energy", "method": {"name": "r²SCAN", "program": "our DFT code", "known_error": "On magnetic metals in our tests, it missed measured formation enthalpies by 0.08 eV per atom and volumes by 2% on average. Its competing phases and elements may have used any of our builds. Put on one zero, their energies agreed within 0.13 meV per atom in nine of ten, but about one magnetic run in fifty ended in another state."}, "notes": ["A learned potential took the relaxation's first steps, and DFT finished it. No distortion of lower symmetry was looked for, except any that an order of spins or orbitals brings, so the crystal may be unstable against one.", "The values with spin–orbit coupling rest on a further run, with no atom moved and the spins started along c. All the others leave it out. In our tests on six compounds, our DFT code and VASP differed by 0.01 eV per atom on average in the coupling's effect on the formation energy.", "The hull is built from a list of measured and predicted phases of these elements, in the same method. Most of those were relaxed by a learned potential and then loosely by DFT, which in a few left the potential's cell as it was.", "In our tests the cohesive energies of 22 transition metals missed by 0.4 eV per atom on average, and a compound carries its elements' errors in proportion.", "The states at the Fermi level are averaged over about 0.1 eV.", "A label such as Ni1 counts that element's sites, in the structure's order.", "The formation energy is relative to antiferromagnetic δ-Mn (lower in r²SCAN than its usual form), ferromagnetic fcc Ni and fcc Pt.", "Our list of phases has no other structure of this formula, so none was compared.", "r²SCAN can give a metal moments that are too large, or that the real one lacks, and can choose the wrong order."], "caution": "Some of these results are doubtful; see the notes after them.", "structure": {"cell": {"a": 3.871, "c": 15.44}, "sites": [["Mn", "1a", 0, 0, 0], ["Ni", "1b", 0, 0, 0.5], ["Ni", "2g", 0, 0, 0.253], ["Pt", "1c", 0.5, 0.5, 0], ["Pt", "1d", 0.5, 0.5, 0.5], ["Pt", "2h", 0.5, 0.5, 0.2519], ["Pt", "4i", 0, 0.5, 0.1281], ["Pt", "4i", 0, 0.5, 0.376]], "relaxed_in": "r²SCAN", "before_relaxation": {"source": "a calculated one from the Alexandria database", "space_group": "P4/mmm", "cell": {"a": 3.893, "c": 15.608}, "sites": [["Mn", "1a", 0, 0, 0], ["Ni", "1b", 0, 0, 0.5], ["Ni", "2g", 0, 0, 0.2532], ["Pt", "1c", 0.5, 0.5, 0], ["Pt", "1d", 0.5, 0.5, 0.5], ["Pt", "2h", 0.5, 0.5, 0.2513], ["Pt", "4i", 0, 0.5, 0.127], ["Pt", "4i", 0, 0.5, 0.3759]]}}, "values": {"formation_energy_eV_per_atom": -0.188, "energy_above_hull_meV_per_atom": 18, "cohesive_energy_eV_per_atom": 5.52, "band_gap_eV": 0.0, "states_at_fermi_level_per_eV_per_atom": 1.21, "unenhanced_sommerfeld_coefficient_mJ_per_K2_per_mol_of_atoms": 2.85, "density_g_per_cm3": 18.46, "volume_Å3_per_atom": 14.46, "magnetic_order": "antiferromagnetic", "kind_of_order_is_decided_in_this_method": false, "net_moment_μB_per_formula_unit": 0.0, "formation_energy_with_spin_orbit_eV_per_atom": -0.177, "band_gap_with_spin_orbit_eV": 0.0, "states_at_fermi_level_with_spin_orbit_per_eV_per_atom": 1.19, "dimensions_of_bonding": 3, "is_polar": false, "nearest_neighbours_Å": {"Ni–Pt": 2.71, "Pt–Pt": 2.72, "Mn–Pt": 2.74}, "neighbours": {"Mn": "12 Pt (4 at 2.74 and 8 at 2.77 Å) [cuboctahedron]", "Ni1 and Ni2": "12 Pt at 2.71 to 2.74 Å [cuboctahedron]", "Pt1": "4 Mn at 2.74 Å and 8 Pt at 2.77 Å [cuboctahedron]", "Pt2, Pt3 and Pt5": "8 Pt at 2.72 to 2.74 Å and 4 Ni at 2.71 to 2.74 Å [cuboctahedron]", "Pt4": "8 Pt (2 at 2.72, 4 at 2.74 and 2 at 2.77 Å), 2 Ni at 2.73 Å and 2 Mn at 2.77 Å [cuboctahedron]"}, "shortest_distances_of_other_pairs_Å": {"Ni–Ni": 3.81, "Mn–Mn": 3.87, "Mn–Ni": 3.91}, "lowest_mixture_of_other_formulas": [{"formula": "NiPt2", "space_group": "I4/mmm", "share_of_atoms": 0.438, "formation_energy_eV_per_atom": -0.125, "structure_is_from": "Alexandria"}, {"formula": "MnPt5", "space_group": "Cmmm", "share_of_atoms": 0.375, "formation_energy_eV_per_atom": -0.357, "structure_is_from": "Alexandria"}, {"formula": "Ni2Pt7", "space_group": "P-31m", "share_of_atoms": 0.188, "formation_energy_eV_per_atom": -0.093, "structure_is_from": "Alexandria"}], "energy_above_that_mixture_meV_per_atom": 18}, "notes_on_the_results": {"notes": ["The relaxed crystal is itself among the listed phases, one from Alexandria.", "The magnetic order is undecided, since the lowest states are too close to rank with confidence."]}, "run_times": {"relaxation_and_ground_state": ["The learned potential PET-OMat, first guess at the structure, which DFT may not use (16 atoms): 8 s on 4 vCPUs (Intel Xeon).", "Our DFT code, r²SCAN single point, 3 runs (16 atoms, spin-polarised): from 63 s (36 k-points) to 2.7 min (200 k-points, light settings) on 4 vCPUs (Intel Xeon), summing to 6.2 min.", "Our DFT code, r²SCAN single point, 8 runs (spin-polarised): from 36 s (16 atoms, 243 k-points, light settings) to 6.1 min (64 atoms, 81 k-points, light settings) on 16 vCPUs, summing to 15 min.", "Our DFT code, r²SCAN relaxation, 3 runs (spin-polarised): from 65 s (16 atoms, 196 k-points, 4 steps) to 8.8 min (16 atoms, 864 k-points, 4 steps) on 16 vCPUs, summing to 12 min.", "Our DFT code, r²SCAN single point, 4 runs (32 atoms, spin-polarised): from 28 s (100 k-points, light settings) to 2.0 min (324 k-points) on 16 vCPUs, summing to 3.6 min.", "Our DFT code, r²SCAN relaxation, 2 runs (32 atoms, spin-polarised): 77 s (100 k-points, 5 steps) and 4.0 min (324 k-points, 4 steps) on 16 vCPUs (Intel Xeon).", "Our DFT code, r²SCAN single point with band energies (32 atoms, 324 k-points, bands at 69 k-points, spin-polarised): 89 s on 16 vCPUs (AMD EPYC).", "Our DFT code, r²SCAN single point with density of states (32 atoms, 50 k-points, 400-point k-mesh for the density of states, spin-polarised): 40 s on 16 vCPUs (AMD EPYC).", "Our DFT code, r²SCAN+SOC single point with density of states (32 atoms, 50 k-points, 400-point k-mesh for the density of states): 5.7 min on 16 vCPUs (Intel Xeon).", "Together these used 12 vCPU-hours."]}}